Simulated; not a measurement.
{"formula": "Nb3FeB7", "space_group": "Cmcm", "property": "orbital make-up of the electronic states", "method": {"name": "r²SCAN, with Löwdin's projections of the states", "program": "our DFT code", "known_error": "In our tests on 61 crystals, our DFT code and VASP agreed within 0.05 eV on a centre and 1 point on a share nine times in ten, but another choice of orbitals often changes a share by 10 to 60% of itself, and typically moves a centre by 0.1 eV, or by 0.3 for an early metal's d and 0.7 for a metal's p."}, "notes": ["Our DFT code projects the states on free atoms' orbitals, made orthogonal by Löwdin's method, and our own script averages over energy, so counts and shares are approximate.", "A shell's centre is the mean energy of the middle 80% of its filled states, over all its element's atoms, and its marks are the means around their 10% and 90% points. Its count includes its share of the bonds, so a formally empty shell has one too.", "Energies are from the Fermi level, and states are counted down to −12 eV, or −17 for Nb 4d and B 2p. A shell may have gaps between its marks, so its centre is a mean and needn't be a level. Weight in a distant band can pull a mark far out, and the centre too.", "Densities of states are of both spins, and are converged to about 5%, except beside narrow peaks and in dips. Those at the Fermi level are averaged over about 0.1 eV, so beside a steep edge they take in its tail.", "The rest of the states lies in shells that aren't named, such as most elements' outer s, or in no orbital, as between the atoms. Most metals' empty p shells aren't projected on, so their neighbours' counts and shares take in part of that weight.", "The remaining notes are on the crystal's structure and ground state.", "r²SCAN puts the magnetic metals Cr, Fe and Co too low in energy beside many of their compounds, so one that has been made can seem unstable, most of all where that element is among its competing phases."], "values": {"filled_shells": {"Nb 4d": {"electrons_per_atom": 4.1, "centre_eV": -4.27, "lower_mark_eV": -9.4, "upper_mark_eV": -1.0}, "Fe 3d": {"electrons_per_atom": 6.9, "centre_eV": -2.65, "lower_mark_eV": -5.9, "upper_mark_eV": -0.7}, "B 2p": {"electrons_per_atom": 2.5, "centre_eV": -6.06, "lower_mark_eV": -10.8, "upper_mark_eV": -3.0}}, "states_at_the_fermi_level_per_eV_per_atom": 0.24, "mean_states_per_eV_per_atom_in_ranges_from_the_fermi_level": {"−1.5 to 0 eV": 0.32, "−0.3 to 0 eV": 0.22, "0 to 0.3 eV": 0.31, "0 to 1.5 eV": 0.42}, "shares_at_the_fermi_level_percent": {"Nb 4d": 48, "Fe 3d": 29, "B 2p": 20, "the rest": 3}, "states_at_the_fermi_level_per_eV_per_atom_of_its_element": {"Nb 4d": 0.43, "Fe 3d": 0.79, "B 2p": 0.077}}, "structure": {"cell": {"a": 3.166, "b": 14.317, "c": 8.772}, "sites": [["Nb", "4c", 0, 0.2479, 0.25], ["Nb", "8f", 0, 0.1067, 0.5542], ["Fe", "4c", 0, 0.0491, 0.25], ["B", "4c", 0, 0.4342, 0.25], ["B", "8f", 0, 0.2728, 0.533], ["B", "8f", 0, 0.3681, 0.6513], ["B", "8f", 0, 0.485, 0.5945]], "relaxed_in": "r²SCAN", "starting_structure": "a calculated one from the Alexandria database"}, "ground_state": {"method": "r²SCAN", "program": "our DFT code", "energy_above_hull_meV_per_atom": 22, "magnetic_order": "none"}, "notes_on_the_results": {"notes": ["Within 1.5 eV of the Fermi level the density of states, per eV and atom and averaged over about 0.1 eV, is highest (0.50) at +1.05 eV. Within 1.5 eV of the Fermi level it is lowest (0.20) at −0.20 eV."]}, "run_times": {"this_property": ["Our DFT code, r²SCAN single point with density of states (22 atoms, 576 k-points, 3,528-point k-mesh for the density of states): 66 s on 16 vCPUs (AMD EPYC)."]}}